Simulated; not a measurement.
{"formula": "Ba2RhGa3", "space_group": "P6_3/mmc", "property": "optical response and colour of a metal", "method": {"name": "r²SCAN", "program": "dft", "known_error": "In our tests on 21 metals, its reflectance near 633 nm missed the measured one by 4 percentage points in the median, but by 19 to 28 in copper, TiN and AuAl₂, and in an earlier test by 38 in VN."}, "notes": ["The spectrum is that of independent particles, without local fields or spin–orbit coupling. The free electrons' damping isn't calculated, but taken as 0.1 eV. The transitions between bands are smeared by 0.1 eV, and their lifetimes, which would smooth peaks and dips, are left out.", "A reflectance is a flat surface's at normal incidence, and the colour is that of its mirror reflection in daylight. They and ε are means over polarisations. The film is free-standing and has that mean ε, and the sunlight is AM1.5G. The sphere is far smaller than the wavelength, and a value for a range is a mean over photon energy. The dip is the lowest clear local minimum from 390 to 750 nm, and its place is only rough.", "The lowest plasmon is taken as the first energy at which ε₁ rises through zero with an ε₂ under 2, or under 5 if that zero is sharp. The strongest peak of energy loss can lie far higher. Over 8 eV ε₁ often grazes zero, so the plasmon can be many eV wide, and another zero could have counted. Its energy hasn't been tested against measurement."], "structure": {"cell": {"a": 6.231, "c": 8.752}, "sites": [["Ba", "4f", "1/3", "2/3", 0.0432], ["Rh", "2a", 0, 0, 0], ["Ga", "6h", 0.8606, 0.7212, 0.25]], "relaxed_in": "r²SCAN", "starting_structure": "a calculated one from the Alexandria database"}, "values": {"unscreened_plasma_energy_of_free_electrons_eV": 3.59, "least_unscreened_plasma_energy_over_polarisations_eV": 3.47, "polarisation_of_plasmon_and_onset": "none, as they are those of the mean ε", "lowest_plasmon_eV": 11.24, "interband_onset_eV": null, "reflectance_percent": {"450 nm": 44, "550 nm": 42, "633 nm": 48, "650 nm": 48}, "permittivity_at_633_nm": {"ε1": -1.7, "ε2": 13}, "dip_in_reflectance": {"wavelength_nm": 510, "reflectance_percent": 41}, "interband_ε2": {"0.5 eV": 46, "0.75 eV": 32, "1 eV": 32, "1.25 eV": 24, "1.5 eV": 14, "2 eV": 12, "3 eV": 13, "5 eV": 5.2}, "plasmonic_quality_−ε1/ε2_at_633_nm": 0.13, "colour_CIELAB": {"L*": 71, "a*": 5, "b*": -1, "C*": 6}, "sunlight_absorbed_by_an_opaque_piece_percent": 45, "daylight_through_a_10_nm_film_percent": 37, "width_of_hyperbolic_range_eV": 0.0, "absorption_of_a_small_sphere_in_water_um2_per_um3": {"400 to 700 nm": 19, "700 to 1350 nm": 7.9}, "mean_interband_ε2_from_800_to_2500_nm": 28}, "ground_state": {"method": "r²SCAN", "program": "dft", "energy_above_hull_meV_per_atom": 90, "magnetic_order": "none"}, "notes_on_the_results": {"notes": ["The free electrons' plasma energy is 3.59 eV (3.5 across c and 3.8 along c). The mean ε₁ first rises through zero at 2.11 eV, but with an ε₂ of 11 that is too damped to count as a plasmon. The lowest zero that is sharp, or has little loss, is the plasmon at 11.24 eV.", "Up to 8 eV, the mean ε₂ of the transitions between bands has a local peak of 14 at 2.8 eV. It is already over 1 at 0.3 eV, the lowest energy that is looked at, so no onset is given. A clear window, in which it stays under 1 just above the plasmon, is looked for only where the plasmon lies under 5 eV.", "At 633 nm, by axis, ε is −3.3 + 15i across c and 1.6 + 9.1i along c. Depending on the polarisation, it reflects 54% across c and 38% along c, a contrast of 16 points.", "The absorption of a small sphere of it in water has no strong, clear peak between 0.5 and 5 eV, but rises to 83 μm² per μm³ by 5 eV. The sphere's plasmon needs ε₁ near −3.5 and a small ε₂.", "From 3.23 eV to 3.76 eV, ε₁ is negative for one polarisation and positive for another, and that is the widest of several such stretches. But to count as hyperbolic it has to be larger in size than ε₂ in both, and no such range is 0.05 eV wide. Within that stretch it comes nearest at 3.44 eV, where ε is −2.2 + 11i across c and 1.5 + 11i along c."]}, "run_times": {"this_property": ["r²SCAN single point with independent-particle optics (12 atoms, 245 k-points, 190 bands, k·p interpolation between the k-points): 2.0 min on 4 vCPUs (AMD EPYC)."]}}